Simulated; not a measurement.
{"formula": "Fr2LiMn3F12", "space_group": "R-3", "property": "band gap", "method": {"name": "HSE06, without phonons or spin–orbit coupling, but for the values that name the coupling", "program": "dft", "known_error": "In our tests on 44 magnetic insulators of 3d metals, HSE06 missed the measured gap, mostly an edge of absorption, by 0.7 eV on average, and was usually too wide."}, "notes": ["The least direct gap is taken within one spin.", "Excitations within a partly filled d shell can absorb light far below this gap.", "That is with the moments along c, and is only an estimate, since a magnet's band edges may be other states in the two methods.", "Coordinates of k are in the reciprocal axes of the conventional cell.", "The remaining notes are on the crystal's structure and ground state.", "Nearly all the compounds of Fr from which the hull is built are copies of like elements' compounds, so a missing competing phase is likelier than usual.", "r²SCAN+U can choose the wrong magnetic order, or give one to a crystal that really has none."], "caution": "The crystal's structure or ground state is in some doubt; see the notes after the results.", "structure": {"cell": {"a": 7.505, "c": 17.342}, "sites": [["Fr", "6c", 0, 0, 0.37], ["Li", "3a", 0, 0, 0], ["Mn", "9d", 0.5, 0, 0.5], ["F", "18f", 0.0751, 0.5248, 0.6013], ["F", "18f", 0.0774, 0.557, 0.8586]], "relaxed_in": "r²SCAN+U (U = 1.7 eV on Mn)", "starting_structure": "a guess, made by putting other elements into another crystal's structure, with its cell estimated from like compounds, by learned potentials and a fit to DFT's volumes"}, "values": {"band_gap_eV": 3.62, "gap_type": "indirect", "valence_top_at": "zone-boundary point k = (0, 0, 1.5)", "conduction_bottom_at": "Γ", "least_direct_gap_eV": 3.7, "least_direct_gap_at": "Γ", "band_gap_with_spin_orbit_eV": 3.62, "sizes_of_the_largest_moments_within_atomic_spheres_μB": {"Mn": 3.27}}, "ground_state": {"method": "r²SCAN+U", "program": "dft", "energy_above_hull_meV_per_atom": 0, "band_gap_eV": 1.9, "band_gap_with_spin_orbit_eV": 1.9, "magnetic_order": "ferromagnetic", "kind_of_order_is_decided_in_this_method": false}, "notes_on_the_results": {"notes": ["Both edges belong to the majority spin.", "Spin–orbit coupling doesn't change the gap in r²SCAN+U on this structure, and so is taken not to change HSE06's.", "The remaining notes are on the crystal's structure and ground state.", "The magnetic order is undecided, since the lowest states are too close to rank with confidence.", "The gap depends on the order: in r²SCAN+U and on the same k-points, another state, with opposed spins and no net moment, has a gap that is 0.12 eV wider."]}, "run_times": {"this_property": ["HSE06 single point with band energies (18 atoms, 3×3×3 k-mesh, bands at 4 k-points, spin-polarised): 41 s on 32 vCPUs (Intel Xeon)."]}}